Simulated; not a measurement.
{"formula": "BaCu7Zn5", "space_group": "Imm2", "property": "relaxed structure and formation energy", "method": {"name": "r²SCAN", "program": "dft", "known_error": "On alloys and other crystals with few anions or none in our tests, it missed measured formation enthalpies by 0.05 eV per atom and volumes by 1.5% on average. Its competing phases and elements may have used any of our builds. Put on one zero, their energies agreed within 0.13 meV per atom in nine of ten, but about one magnetic run in fifty ended in another state."}, "notes": ["The hull is built from a list of measured and predicted phases of these elements, in the same method. Most of those were relaxed by a learned potential and then loosely by DFT, which in a few left the potential's cell as it was.", "In our tests the cohesive energies of 22 transition metals missed by 0.4 eV per atom on average, and a compound carries its elements' errors in proportion.", "The states at the Fermi level are averaged over about 0.1 eV.", "A label such as Cu1 counts that element's sites, in the structure's order.", "The formation energy is relative to bcc Ba, fcc Cu and hcp Zn.", "Our list of phases has no other structure of this formula, so none was compared."], "values": {"formation_energy_eV_per_atom": -0.018, "energy_above_hull_meV_per_atom": 114, "cohesive_energy_eV_per_atom": 2.84, "band_gap_eV": 0.0, "states_at_fermi_level_per_eV_per_atom": 0.41, "unenhanced_sommerfeld_coefficient_mJ_per_K2_per_mol_of_atoms": 0.97, "density_g_per_cm3": 7.64, "volume_Å3_per_atom": 15.2, "magnetic_order": "none", "dimensions_of_bonding": 3, "is_polar": true, "nearest_neighbours_Å": {"Zn–Zn": 2.41, "Cu–Cu": 2.47, "Cu–Zn": 2.53, "Ba–Cu": 3.2}, "neighbours": {"Ba": "10 Cu at 3.20 to 3.40 Å and 10 Zn (4 at 3.37, 2 at 3.39 and 4 at 3.46 Å)", "Cu1": "7 Cu (2 at 2.50, 1 at 2.52 and 4 at 3.03 Å), 6 Zn (2 at 2.58 and 4 at 2.77 Å) and 1 Ba at 3.26 Å", "Cu2": "9 Cu (5 at 2.48 to 2.58 and 4 at 3.01 Å), 4 Zn at 2.74 Å and 1 Ba at 3.20 Å", "Cu3 and Cu4": "4 Cu at 2.47 to 2.58 Å, 4 Zn at 2.55 to 2.56 Å and 2 Ba at 3.36 to 3.40 Å [more Zn from 3.34 Å]", "Cu5": "8 Cu (4 at 2.47 to 2.57 and 4 at 3.01 to 3.03 Å), 5 Zn (1 at 2.53, 2 at 2.71 and 2 at 2.76 Å) and 1 Ba at 3.25 Å", "Zn1": "4 Cu (2 at 2.53 and 2 at 2.58 Å), 4 Zn at 2.60 Å and 2 Ba at 3.39 Å [2 more Cu at 3.34 Å]", "Zn2": "3 Zn (1 at 2.41, 1 at 2.44 and 1 at 2.60 Å), 7 Cu at 2.55 to 2.77 Å and 2 Ba at 3.37 and 3.46 Å [distorted icosahedron]"}, "lowest_mixture_of_other_formulas": [{"formula": "Cu3Zn", "space_group": "Pm-3m", "share_of_atoms": 0.5, "formation_energy_eV_per_atom": -0.076, "structure_is_by_analogy": true}, {"formula": "BaCu2Zn3", "space_group": "Cmcm", "share_of_atoms": 0.433, "formation_energy_eV_per_atom": -0.19, "structure_is_from": "Alexandria"}, {"formula": "BaCu4Zn9", "space_group": "I4/mcm", "share_of_atoms": 0.067, "formation_energy_eV_per_atom": -0.185, "structure_is_from": "Alexandria"}], "energy_above_that_mixture_meV_per_atom": 114}, "structure": {"cell": {"a": 4.85, "b": 9.066, "c": 8.985}, "sites": [["Ba", "2a", 0, 0, 0], ["Cu", "2a", 0, 0, 0.3626], ["Cu", "2a", 0, 0, 0.6435], ["Cu", "2b", 0, 0.5, 0.2412], ["Cu", "4d", 0, 0.2368, 0.5047], ["Cu", "4d", 0, 0.3582, 0.0061], ["Zn", "2b", 0, 0.5, 0.7641], ["Zn", "8e", 0.2512, 0.2469, 0.7545]], "relaxed_in": "r²SCAN", "before_relaxation": {"source": "a guess, made by putting other elements into a known structure and scaling its cell", "space_group": "Imm2", "cell": {"a": 4.985, "b": 8.908, "c": 8.974}, "sites": [["Ba", "2a", 0, 0, 0], ["Cu", "2a", 0, 0, 0.3477], ["Cu", "2a", 0, 0, 0.6474], ["Cu", "2b", 0, 0.5, 0.2744], ["Cu", "4d", 0, 0.2752, 0.5048], ["Cu", "4d", 0, 0.3517, 0.0026], ["Zn", "2b", 0, 0.5, 0.7374], ["Zn", "8e", 0.2495, 0.2527, 0.7542]]}}, "notes_on_the_results": {"notes": ["DFT reaches this structure both by itself and after a learned potential has taken the relaxation's first steps. No distortion of lower symmetry was looked for, except any that an order of spins or orbitals brings, so the crystal may be unstable against one.", "No lower state came from starting with parallel spins."]}, "run_times": {"relaxation_and_ground_state": ["The learned potential PET-MAD, first guess at the structure, which DFT may not use (13 atoms): 20 s on 4 vCPUs (AMD EPYC).", "r²SCAN single point, 5 runs (13 atoms): from 22 s (45 k-points, spin-polarised) to 45 s (160 k-points, spin-polarised, light settings) on 4 vCPUs (Intel Xeon), summing to 2.6 min.", "r²SCAN single point (13 atoms, 500 k-points): 13 s on 16 vCPUs (AMD EPYC).", "r²SCAN relaxation, 2 runs (13 atoms, 5 steps): 13 s (180 k-points) and 39 s (500 k-points) on 16 vCPUs.", "r²SCAN relaxation (13 atoms, 81 k-points, 5 steps): 30 s on 4 vCPUs (Intel Xeon).", "r²SCAN single point with band energies (13 atoms, 256 k-points, bands at 192 k-points): 45 s on 16 vCPUs (Intel Xeon).", "Together these used 43 vCPU-minutes."]}}